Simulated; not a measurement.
{"formula": "C", "space_group": "Fd-3m", "property": "the elastic constants, and the bulk, shear and Young's moduli", "method": {"name": "small strains, starting from the crystal as relaxed in r²SCAN", "program": "our DFT code", "run_in": "r²SCAN", "as_run": ["Our DFT code strained the relaxed crystal, in r²SCAN."], "in_general": "The cell is strained slightly along each independent direction, its atoms are relaxed, and the elastic constants are read from the stresses, in the ground state's own method and magnetic order. The moduli are Hill's means for a dense polycrystal at 0 K. They say how a perfect crystal gives at first, and nothing of when it yields or breaks. Our DFT code, VASP or ABINIT gives the forces and stresses, and our own scripts fit the constants to them. Outside our DFT code they also relax the atoms, and they correct VASP's stress for its cutoff."}, "notes": ["Our DFT code strained the relaxed crystal, in r²SCAN."], "structure": {"origin_choice": 2, "cell": {"a": 3.56}, "sites": [["C", "8a", 0.125, 0.125, 0.125]], "relaxed_in": "r²SCAN", "starting_structure": "a measured one from the Crystallography Open Database"}, "values": {"bulk_modulus_in_GPa": 451, "shear_modulus_in_GPa": 548, "Young's_modulus_in_GPa": 1171}, "notes_on_the_results": {"notes": ["Elastic constants in GPa (atoms relaxed under strains of about 1%): C₁₁ = 1112, C₁₂ = 120, C₄₄ = 587.", "A polycrystal, by Hill's mean: bulk modulus 451 GPa, shear modulus 548 GPa, Young's modulus 1171 GPa, Poisson's ratio 0.07."]}, "run_times": {"this_calculation": ["Our DFT code, r²SCAN relaxation in a fixed cell for the elastic constants, 2 runs (2 atoms, 12×12×12 k-mesh, 3 steps): 2 to 8 s each on 4 vCPUs (Intel Xeon)."]}}